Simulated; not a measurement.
{"property": "core-level binding energies and their shifts (XPS)", "surface": "amorphous Al₂O₃ with 7.2 OH per nm²", "species": "C4F8 (octafluorocyclobutane), adsorbed whole. No atom of it is within bonding distance of the surface. It accepts 1 hydrogen bond. Within the slab 1 O–H bond opened and 1 O–H bond formed.", "structure_from": "r²SCAN+rVV10 in our DFT code relaxed it, after a search with a learned potential. It's the lowest structure found in which the adsorbate stays whole, and its reactions, which may lead lower, weren't searched for. In that functional it lies at -0.76 eV from the clean slab and the free adsorbate.", "series": ["Core levels after adsorption of the fluorocarbons on amorphous Al₂O₃ with 7.2 OH per nm², changing the carbon frame", "Core levels after adsorption of C4F8 on hydroxylated amorphous oxides, changing the oxide"], "slab": "The slab was cut from a glass that the learned potential PET-MAD-S 1.6 quenched from the melt, and that r²SCAN+rVV10 relaxed to zero stress. Its lower part is held, and carries three split water molecules. That potential placed the water, and annealed the slab, and r²SCAN+rVV10 then chose among several forms. Here its cell has 36 Al, 61 O, 14 H, 8 F and 4 C in all, on 1.11 nm², which makes 0.90 of the added species per nm². This is one patch of 1.1 nm² of one glass, whose sites differ from each other and from other patches'. The clean face is metastable, as a rearranged form of a slab of 111 atoms lies about 1.0 eV lower in r²SCAN+rVV10.", "definition": "A binding energy is the energy that takes one electron out of that atom's core shell, with the other electrons relaxed and the nuclei held, as in the main line of an X-ray photoelectron spectrum (XPS). It counts from the clean face's vacuum level, with the substrate's own lines held where they are on the clean face, as spectra are aligned in practice. A measured spectrum counts from the sample's Fermi level, and so lies several eV lower, so it's the distances between the lines here, the substrate's included, that compare with one. A shift is this line less the other, so that a positive one is a higher binding energy. Its initial-state part is the change in the depth of the shell's Kohn–Sham level without a hole, and its final-state part is the rest, which is negative where the hole is better screened. Satellites, multiplets and vibrations are left out.", "method": "Plane-wave PAW DFT in VASP 6.6.1, in r²SCAN, HSE06 and PBEsol, all on that one structure, with a cutoff of 450 eV, real-space projectors, Gaussian smearing of 0.05 eV, the Γ point, and the Coulomb kernel cut off across the vacuum. The PAW files are Al_GW, O, H, F and C. Each energy is the difference of two self-consistent total energies, with and without the hole (ΔSCF). The hole is spherical and has no spin, and the rest of the core is frozen. The runs have no spin. The electron leaves the slab. Our own classical correction turns the thin slab, with a hole in every cell, into a thick solid with one hole. It treats the hole as a charge in a layered dielectric (after Komsa and Pasquarello, Phys. Rev. Lett. 110, 095505, 2013), whose permittivity is the slab's own answer to a field in r²SCAN. With a hole the bands' fillings are held, with few or no empty bands, so VASP's warnings of too few bands and of their order are expected. The energy is minimised until a step gains under 3 meV, or for at most 16 steps (twice, if those still gain over 30), in PBEsol from the ground state's orbitals, and then in each other functional from the last one's. That aims at the state which grows out of the ground state, though where the hole pulls an empty level down, electrons can drift into it. Charges are Bader's, from critic2, and count the hole's own. They're only a rough guide to a shift, since a hole makes its atom's basin swell, and the border between two atoms of one element moves easily. So a species' gain of Bader electrons overstates what the hole draws from the slab, most of all where its atom is bonded to the surface. A bond here is a distance within about 0.4 Å of the sum of two covalent radii.", "scale": "The calculation gives only differences, so each functional is made to match one measured line of each element, which no shift depends on: F 1s at 694.31 eV in HF gas (as given by Beach, 1985); C 1s at 290.84 eV in CH4 gas (as given by Wang and Chong, 2025); O 1s at 539.9 eV in H2O gas (as given by Ozaki et al., 2016); Al 2p3/2 at 72.7 eV from the Fermi level in aluminium (as given by Preobrajenski et al., 2021), with HSE06 made to match r²SCAN on AlCl3 gas instead. ", "known_errors": "Our lab check was on OH, water and small molecules on oxides, half of them on TiO₂. r²SCAN missed 14 measured shifts between two lines of one element in one sample by 0.30 eV on average, or 11% of their mean size (HSE06 by 0.31 eV and PBEsol by 0.29 eV), and by 1.1 at most, and had the right sign in 14 of the 14 of 0.2 eV or more. It missed 4 distances between lines of unlike elements by 0.34 eV on average, or 0.16% (HSE06 by 0.26 eV and PBEsol by 0.53 eV), and by 0.5 at most. That met our own marks. It had no case like this one, with such a species on this sort of substrate, so these values' errors may be larger. The scale of Al is set in a metallic crystal, and carries over to other materials less well. On such scales r²SCAN's binding energies of gases were off from measurements by -0.1 to +0.1 eV for Sn, -1.2 to -0.3 eV for Ti, -1.1 to -0.3 eV for Cr, +0.3 to +0.4 eV for Fe and +0.2 to +0.9 eV for Co (at most 0.3%), and no other element was tested. A distance between such a line and another element's has that error too, and shifts between like compounds should be surer. On the molecules by which we chose the PAW files, r²SCAN's shifts differed on average from those of all-electron PySCF, whose whole core relaxes, by 0.03 eV for F (3%; 8 molecules; 0.01 eV in the final-state part alone), 0.05 eV for C (1%; 10 molecules; 0.03 eV in the final-state part alone), 0.03 eV for O (2%; 8 molecules; 0.05 eV in the final-state part alone) and 0.15 eV for Al (6%; 6 molecules; 0.09 eV in the final-state part alone). In tests on a few insulators and semiconductors, a line moved by 0.03 eV on average and 0.16 at most with the holes twice as far apart, at the same coverage (21 holes, in PBEsol); by 0.03 eV on average and 0.10 at most with a thicker slab (9 holes, in PBEsol); by 0.01 eV on average and 0.08 at most with a finer k-mesh (15 holes, in PBEsol); by 0.03 eV on average and 0.13 at most with a cutoff of 600 eV and exact projectors (9 holes, in r²SCAN). Between our thin slabs of one compound, the distance of the substrate's own lines from each other varies by up to about 0.4 eV (0.7 in SrTiO₃). No shift of a surface species from a free molecule was checked against measurements, and such a one also has the error of the face's vacuum level. The lines are for this coverage, and include the field of the species in the other cells. In three PBEsol tests outside metals, a quarter of the coverage moved a line by 0.14 to 0.37 eV, or 14 to 27% of the species' change to the vacuum level. A line also depends on its structure: bonds 0.02 Å shorter moved one molecule's Hf 4f by 0.22 eV.", "substrate": {"about": "Its own lines are of a hole on one atom near the clean slab's middle, which is only 5 Å under its outermost atoms, moved by their initial-state shifts to the mean of that element's atoms there.", "binding_energy_eV": {"Al 2p3/2": {"r²SCAN": 79.2, "HSE06": 79.16, "PBEsol": 78.93}, "O 1s": {"r²SCAN": 536.03, "HSE06": 535.99, "PBEsol": 536.04}}, "standard_deviation_of_those_atoms'_levels_in_r²SCAN_eV": {"Al": 0.38, "O": 0.44}, "electronic_permittivity_in_the_slab's_middle_in_r²SCAN": 2.8, "change_of_the_vacuum_level_from_the_clean_face's_in_r²SCAN_eV": 0.03}, "lines": [{"line": "F 1s", "atom": "F1", "which_is": "F in C4F8 (which has no bond to the surface), bonded to C", "atoms_like_it_with_itself": 8, "bond_lengths_ang": {"C": [1.34]}, "height_over_the_clean_face's_outermost_heavy_atom_ang": -0.8, "binding_energy_eV": {"r²SCAN": 693.4, "HSE06": 693.42, "PBEsol": 693.25}, "shifts": [{"from": "free C4F8's F bonded to C", "eV": {"r²SCAN": -1.33, "HSE06": -1.34, "PBEsol": -1.44}, "initial-state_part_in_r²SCAN_eV": -0.17, "final-state_part_in_r²SCAN_eV": -1.16}], "in_r²SCAN": {"bader_charge_without_and_with_the_hole_e": [-0.66, 0.05], "species'_gain_of_bader_electrons_with_the_hole": 0.05, "range_of_the_like_atoms'_initial-state_shifts_from_this_one_eV": [-0.16, 0.23], "correction_for_the_hole's_images_already_included_eV": 3.02}}, {"line": "C 1s", "atom": "C2", "which_is": "C in C4F8 (which has no bond to the surface), bonded to 2 F and 2 C", "atoms_like_it_with_itself": 4, "bond_lengths_ang": {"F": [1.33, 1.35], "C": [1.57, 1.57]}, "height_over_the_clean_face's_outermost_heavy_atom_ang": 1.7, "binding_energy_eV": {"r²SCAN": 296.2, "HSE06": 296.46, "PBEsol": 296.02}, "shifts": [{"from": "free C4F8's C bonded to 2 F and 2 C", "eV": {"r²SCAN": -0.9, "HSE06": -0.89, "PBEsol": -0.96}, "initial-state_part_in_r²SCAN_eV": -0.16, "final-state_part_in_r²SCAN_eV": -0.74}], "in_r²SCAN": {"bader_charge_without_and_with_the_hole_e": [1.27, 0.39], "species'_gain_of_bader_electrons_with_the_hole": 0.04, "range_of_the_like_atoms'_initial-state_shifts_from_this_one_eV": [-0.05, 0.05], "correction_for_the_hole's_images_already_included_eV": 3.24}}, {"line": "O 1s", "atom": "O3", "which_is": "surface O bonded to H and 2 Al", "atoms_like_it_with_itself": 1, "bond_lengths_ang": {"H": [1.03], "Al": [1.78, 1.8]}, "hydrogen_bonds": ["donated to O, 1.57 Å from the H"], "height_over_the_clean_face's_outermost_heavy_atom_ang": -2.5, "binding_energy_eV": {"r²SCAN": 537.82, "HSE06": 537.8, "PBEsol": 537.73}, "shifts": [{"from": "the substrate's own line", "eV": {"r²SCAN": 1.78, "HSE06": 1.81, "PBEsol": 1.69}, "initial-state_part_in_r²SCAN_eV": 1.25, "final-state_part_in_r²SCAN_eV": 0.53}], "in_r²SCAN": {"bader_charge_without_and_with_the_hole_e": [-1.57, -0.91], "correction_for_the_hole's_images_already_included_eV": 2.7}}, {"line": "O 1s", "atom": "O4", "which_is": "surface O bonded to 3 Al", "atoms_like_it_with_itself": 1, "bond_lengths_ang": {"Al": [1.78, 1.79, 1.98]}, "hydrogen_bonds": ["accepted from O, 1.57 Å from the H"], "height_over_the_clean_face's_outermost_heavy_atom_ang": -2.9, "binding_energy_eV": {"r²SCAN": 535.83, "HSE06": 535.8, "PBEsol": 535.91}, "shifts": [{"from": "the substrate's own line", "eV": {"r²SCAN": -0.2, "HSE06": -0.2, "PBEsol": -0.13}, "initial-state_part_in_r²SCAN_eV": -0.28, "final-state_part_in_r²SCAN_eV": 0.08}], "in_r²SCAN": {"bader_charge_without_and_with_the_hole_e": [-1.63, -0.94], "correction_for_the_hole's_images_already_included_eV": 2.69}}], "agreement_of_the_functionals": {"shifts_whose_sign_they_agree_on": 4, "shifts_whose_sign_they_disagree_on": 0, "their_mean_span": "0.09 eV, or 9% of the shifts' mean size"}, "clean_face's_top_atoms'_binding_energies_in_r²SCAN_eV": ["O bonded to H and 2 Al, 1.3 Å deep: 537.32", "O bonded to H and 2 Al, 2.4 Å deep: 537.54", "O bonded to H and Al, 0.0 Å deep: 536.31", "O bonded to H and Al, 0.5 Å deep: 537.19", "O bonded to H and 3 Al, 2.9 Å deep: 537.35", "O bonded to 3 Al, 2.8 Å deep: 535.97", "O bonded to 3 Al, 2.8 Å deep: 536.76", "O bonded to 2 Al, 2.5 Å deep: 535.84"], "structure": {"about": "In Å, with z along the outward normal. The atoms with lines are numbered, and the rest of the species and the slab's nearest atoms follow.", "cell_ang": [[10.363, 0.0, 0.0], [-0.074, 10.699, 0.0], [0.0, 0.0, 25.0]], "atoms": ["F1 0.00 0.00 0.00", "C2 1.56 0.89 2.55", "O3 0.17 2.61 -1.65", "O4 -2.20 1.78 -2.09", "F 2.50 1.62 1.93", "F 1.76 0.91 3.87", "C 1.40 -0.54 1.92", "F 2.35 -0.81 1.01", "F 1.34 -1.51 2.83", "C -0.01 -0.13 1.34", "F -1.01 -0.91 1.73", "C 0.10 1.26 2.09", "F 0.05 2.35 1.32", "F -0.74 1.37 3.12", "H -0.78 2.23 -1.59", "Al -3.07 3.24 -2.62", "Al -0.16 4.29 -2.15", "Al -2.04 0.11 -2.73", "Al 1.09 1.43 -2.65", "Al -3.53 1.40 -0.67", "H 1.66 -1.78 -0.62", "O -3.33 -0.28 -1.47", "O -4.13 3.05 -1.09", "H -5.84 0.78 0.46", "H -2.59 2.21 1.29", "O -1.86 4.42 -1.90", "O -0.12 0.33 -3.15", "O 2.08 2.49 -3.64", "O -3.05 0.20 -4.24", "O -2.61 1.39 0.80", "O 1.60 -1.87 -1.59", "O 0.06 4.54 -3.88", "O -2.71 3.44 -4.50", "O 1.08 5.45 -1.56", "O 0.64 -3.14 0.23", "O 2.64 0.80 -1.96", "H -3.76 -2.16 1.16", "H 0.60 -3.87 0.85"]}, "run_times": ["the ground state of a slab in VASP, in PBEsol and then r²SCAN and then HSE06, with its answer to a field (123 atoms): 1,006 s on 16 vCPUs (AMD EPYC).", "a core hole of a slab in VASP, in PBEsol and then r²SCAN and then HSE06, 4 runs (123 atoms): 462 to 674 s each on 16 vCPUs (AMD EPYC, Intel Xeon)."]}